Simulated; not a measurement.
{"material": "Cr(110) on LaInO₃(100) (orthorhombic perovskite structure)", "family": "metal films on oxides and halides", "design": {"metal": "Cr(110)", "substrate": "LaInO3(100)"}, "interface": "Cr(110) on LaInO₃(100) (orthorhombic perovskite structure)", "metal_structure": "bcc", "model": "A clean film on a clean face, at 0 K. It is strained to a common cell with at least six of its atoms to a layer, and never to a smaller one or a multiple of that, even where the two lattices match, so it usually meets the face at many different sites. The work of adhesion is the work to part them, or twice the metal's surface energy if that is less. The contact angle follows from it by the Young–Dupré equation.", "method": "r²SCAN+rVV10 with PAW at 450 eV, in our DFT code. The learned potential PET-MAD searched for the face's reconstruction and the film's placing, and DFT relaxed the lowest that it found, with the ceramic's lower half held and the film's outer layers rigid. There is no dipole correction. Each material's crystal and surface energy, and an insulator's band edges, were calculated once beforehand, and aren't among this design's timed runs.", "check_against_measurements": {"summary": "The work of adhesion was compared with published wetting, mostly read at second hand (Harding 1970, Ogino 1973, Li 1992, Gladkikh 2015, and others). Nearly all is of liquid drops, whose works were divided by 0.78, the median ratio of the liquids' measured tensions to the calculated surface energies. On 46 pairs, changes were 0.73 J/m² off, against 0.84 for predicting none, but changes of substrate alone were no better than predicting none, and Fe, Co and Ni on silica came out about 1 J/m² too low. So the least change is supported only for a change of metal. A single contact angle, fitted to all pairs, does better, at 0.60. Pairs that reacted in the laboratory were left out, though some are allowed here, such as Ti on MgO. The angle was not scored, and the height and the barrier are unchecked. Three pairs that were found later, on Y₂O₃ and BaTiO₃, were missed by 0.4 to 0.6 J/m², and leave those figures nearly as they are. Only 16 of the listed crystals were compared, so the rest are unchecked, as are films of Sb, Bi and compounds.", "properties": {"work of adhesion": {"bar": "missed, with an error in a change of 0.73 J/m² where at most 0.45 was allowed, and 73% of signs right where 80% were needed", "least_change_taken_as_resolved": "0.8 J/m²"}}, "failed": {"a work of adhesion's change between two substrates": "an error in a change of 0.68 J/m², against a bar of 0.45 and 0.60 for predicting no change"}}, "warnings": ["A barrier below about 1 eV may be no barrier at all, since r²SCAN's Fermi level stops near its own conduction edge, which lies up to 0.8 eV below HSE06's.", "This method makes chromium far too magnetic, with 2.4 to 2.8 μB inside test films and a lattice constant of 2.945 Å in our DFT code, and 2.7 μB and 2.950 Å for the crystal in VASP, against a measured 0.62 μB and 2.884 Å (as quoted by Harris-Lee et al. 2021, arXiv:2103.02532). Held nonmagnetic, in cells of other strains, its surface energy was a quarter higher, and its work to part about 0.1 J/m² higher on three oxides and 1.0 higher on one nitride. So its values needn't be real chromium's.", "The pair was screened for reactions by a potential with no spin, which can miss this metal's."], "caution": "Some of these results are doubtful; see the notes after them.", "work_of_adhesion_J_per_m2": 2.89, "work_to_part_J_per_m2": 2.89, "work_to_part_before_sides_relax_J_per_m2": 6.15, "work_to_part_by_PET_MAD_J_per_m2": 2.83, "given_back_as_sides_relax_J_per_m2": {"film": 0.12, "ceramic": 3.14}, "contact_angle_degrees": 94, "metal_surface_energy_J_per_m2": 3.13, "ceramic_surface_energy_mean_of_both_faces_J_per_m2": 1.37, "first_layer_above_highest_ceramic_atom_angstrom": 1.21, "first_layer_to_nearest_ceramic_atom": {"Cr–O": {"least_angstrom": 1.88, "mean_angstrom": 2.13, "film_atoms": 8, "film_atoms_near_the_least": 7, "near_means_within_angstrom": 0.35}, "Cr–La": {"least_angstrom": 3.05, "mean_angstrom": 3.57, "film_atoms": 8, "film_atoms_near_the_least": 3, "near_means_within_angstrom": 0.35}, "Cr–In": {"least_angstrom": 2.78, "mean_angstrom": 3.21, "film_atoms": 8, "film_atoms_near_the_least": 6, "near_means_within_angstrom": 0.35}}, "in_the_top_angstrom_of_a_cell_of_the_bare_face": "3 O, 1 La and 2 In", "area_angstrom2": 47.0, "film_principal_strains": [-0.0133, -0.0293], "angle_as_laid_between_film_shortest_in_plane_bond_and_face_shortest_repeat_degrees": 55.2, "k_mesh": [5, 3, 1], "electron_barrier_with_HSE06_edges_eV": 0.57, "ceramic_HSE06_gap_on_its_mesh_eV": 4.39, "barrier_range_over_the_middle_atoms_eV": 0.44, "barrier_definition": "The bulk's HSE06 conduction edge, lined up on the electrostatic potential at the slab's middle atoms, less the slab's r²SCAN+rVV10 Fermi level. The range is the span of those atoms' line-ups. That span is between single sites of a thin, relaxed slab, and isn't the mean's error. In 173 test designs the innermost atoms alone moved the mean by at most about 0.25 eV.", "bulk_HSE06_and_r2SCAN_edges_seconds_on_16_CPUs": 162, "crystals": ["LaInO₃ is indexed in Pnma, with a = 5.934 Å, b = 8.219 Å, c = 5.718 Å, as DFT relaxed it. It started from the Crystallography Open Database's entry 2013696, which PET-MAD relaxed first."], "structure_relaxed_by_PET_MAD": {"cell_angstrom": [[0.0, 5.718, 0.0], [-8.219, 0.0, 0.0], [0.0, 0.0, 29.464]], "elements": ["O", "O", "La", "O", "In", "In", "O", "La", "O", "O", "O", "O", "La", "O", "In", "In", "O", "La", "O", "O", "O", "O", "La", "O", "In", "In", "O", "La", "O", "O", "O", "O", "La", "O", "In", "In", "O", "La", "O", "O", "Cr", "Cr", "Cr", "Cr", "Cr", "Cr", "Cr", "Cr", "Cr", "Cr", "Cr", "Cr", "Cr", "Cr", "Cr", "Cr", "Cr", "Cr", "Cr", "Cr", "Cr", "Cr", "Cr", "Cr", "Cr", "Cr", "Cr", "Cr", "Cr", "Cr", "Cr", "Cr"], "positions_angstrom": [[-4.254, 1.949, 5.5], [-8.079, 1.949, 5.5], [-2.056, 2.728, 6.146], [-6.166, 5.07, 6.036], [-8.105, 0.088, 6.436], [-4.227, 0.088, 6.436], [-2.057, 0.398, 6.503], [-6.167, 2.8, 6.546], [-3.632, 4.03, 7.494], [-0.48, 4.03, 7.493], [-4.57, 1.062, 8.282], [-7.757, 1.064, 8.28], [-2.056, 5.594, 8.975], [-6.165, 3.534, 9.017], [-8.184, 2.884, 9.302], [-4.146, 2.883, 9.303], [-2.055, 2.26, 9.425], [-6.165, 0.092, 9.75], [-3.622, 4.599, 10.513], [-0.487, 4.599, 10.513], [-4.566, 1.78, 11.159], [-7.78, 1.787, 11.152], [-2.042, 2.971, 11.955], [-6.171, 5.182, 12.265], [-0.059, 0.03, 12.283], [-4.072, 0.024, 12.291], [-2.067, 0.676, 12.538], [-6.172, 2.776, 12.614], [-3.58, 4.015, 13.58], [-0.534, 4.068, 13.605], [-4.413, 1.156, 14.134], [-7.9, 1.224, 14.061], [-2.083, 5.482, 14.885], [-6.164, 3.389, 14.841], [0.094, 2.768, 15.569], [-4.148, 2.81, 15.524], [-2.184, 1.173, 16.777], [-6.227, 5.669, 15.15], [-4.351, 5.448, 16.756], [-0.056, 5.508, 16.664], [-5.663, 5.489, 18.142], [-9.708, 5.54, 17.994], [-5.735, 8.308, 18.015], [-9.814, 8.4, 17.827], [-7.515, 6.888, 17.941], [-3.676, 6.903, 17.938], [-7.673, 4.14, 17.954], [-3.492, 4.078, 17.889], [-7.74, 5.487, 19.937], [-3.589, 5.52, 19.91], [-7.758, 8.352, 19.928], [-3.593, 8.382, 19.906], [-5.664, 6.95, 19.935], [-9.777, 6.939, 19.871], [-5.655, 4.066, 19.918], [-9.781, 4.072, 19.91], [-5.672, 5.504, 21.882], [-9.781, 5.504, 21.882], [-5.672, 8.363, 21.882], [-9.781, 8.363, 21.882], [-7.726, 6.933, 21.882], [-3.617, 6.933, 21.882], [-7.726, 4.074, 21.882], [-3.617, 4.074, 21.882], [-7.726, 5.504, 23.964], [-3.617, 5.504, 23.964], [-7.726, 8.363, 23.964], [-3.617, 8.363, 23.964], [-5.672, 6.933, 23.964], [-9.781, 6.933, 23.964], [-5.672, 4.074, 23.964], [-9.781, 4.074, 23.964]]}, "structure_relaxed_by_DFT": {"cell_angstrom": [[0.0, 5.718, 0.0], [-8.219, 0.0, 0.0], [0.0, 0.0, 29.464]], "elements": ["O", "O", "La", "O", "In", "In", "O", "La", "O", "O", "O", "O", "La", "O", "In", "In", "O", "La", "O", "O", "O", "O", "La", "O", "In", "In", "O", "La", "O", "O", "O", "O", "La", "O", "In", "In", "O", "La", "O", "O", "Cr", "Cr", "Cr", "Cr", "Cr", "Cr", "Cr", "Cr", "Cr", "Cr", "Cr", "Cr", "Cr", "Cr", "Cr", "Cr", "Cr", "Cr", "Cr", "Cr", "Cr", "Cr", "Cr", "Cr", "Cr", "Cr", "Cr", "Cr", "Cr", "Cr", "Cr", "Cr"], "positions_angstrom": [[-4.254, 1.949, 5.5], [-8.079, 1.949, 5.5], [-2.056, 2.728, 6.146], [-6.166, 5.07, 6.036], [-8.105, 0.088, 6.436], [-4.227, 0.088, 6.436], [-2.057, 0.398, 6.503], [-6.167, 2.8, 6.546], [-3.632, 4.03, 7.494], [-0.48, 4.03, 7.493], [-4.57, 1.062, 8.282], [-7.757, 1.064, 8.28], [-2.056, 5.594, 8.975], [-6.165, 3.534, 9.017], [-8.184, 2.884, 9.302], [-4.146, 2.883, 9.303], [-2.055, 2.26, 9.425], [-6.165, 0.092, 9.75], [-3.622, 4.599, 10.513], [-0.487, 4.599, 10.513], [-4.572, 1.776, 11.14], [-7.766, 1.782, 11.123], [-2.044, 2.976, 11.958], [-6.158, 5.17, 12.213], [-0.049, 0.043, 12.269], [-4.071, 0.031, 12.3], [-2.066, 0.695, 12.526], [-6.174, 2.782, 12.614], [-3.576, 4.02, 13.589], [-0.504, 4.076, 13.53], [-4.434, 1.163, 14.115], [-7.864, 1.224, 14.016], [-2.063, 5.508, 14.878], [-6.181, 3.369, 14.851], [-0.011, 2.782, 15.476], [-4.137, 2.799, 15.495], [-2.263, 1.154, 16.765], [-6.237, 5.654, 15.177], [-4.388, 5.446, 16.73], [-0.131, 5.5, 16.618], [-5.685, 5.471, 18.175], [-9.725, 5.578, 18.019], [-5.699, 8.352, 18.016], [-9.795, 8.398, 17.771], [-7.61, 6.875, 17.962], [-3.702, 6.88, 17.975], [-7.672, 4.15, 17.984], [-3.576, 4.121, 17.928], [-7.725, 5.499, 20.126], [-3.572, 5.509, 20.107], [-7.724, 8.363, 20.071], [-3.58, 8.366, 20.061], [-5.654, 6.944, 20.119], [-9.764, 6.95, 20.076], [-5.65, 4.061, 20.118], [-9.767, 4.067, 20.065], [-5.653, 5.506, 22.197], [-9.763, 5.506, 22.197], [-5.653, 8.365, 22.197], [-9.763, 8.365, 22.197], [-7.708, 6.936, 22.197], [-3.598, 6.936, 22.197], [-7.708, 4.077, 22.197], [-3.598, 4.077, 22.197], [-7.708, 5.506, 24.279], [-3.598, 5.506, 24.279], [-7.708, 8.365, 24.279], [-3.598, 8.365, 24.279], [-5.653, 6.936, 24.279], [-9.763, 6.936, 24.279], [-5.653, 4.077, 24.279], [-9.763, 4.077, 24.279]]}, "notes_on_the_results": {"warnings": ["The ceramic's top, from which the height is taken, is at its highest O, and 0.62 Å above the bare face's. Of the atoms in its outer 1 Å, 3 of 3 O have risen by 0.47 to 1.16 Å, 2 of 2 In have risen by 0.27 to 0.29 Å and 1 of 1 La has sunk by 0.32 Å.", "The ceramic itself would cleave for less than the work of adhesion, at 2.73 J/m²."]}, "run_times": ["search of a film's placings with PET-MAD (72 atoms): 78 s on 16 vCPUs (AMD EPYC).", "r²SCAN+rVV10 relaxation of a slab in our DFT code, 7 runs (32 to 72 atoms): 27 to 888 s each on 16 vCPUs (AMD EPYC, Intel Xeon).", "r²SCAN+rVV10 levels of a slab in our DFT code (72 atoms): 89 s on 16 vCPUs (AMD EPYC)."]}